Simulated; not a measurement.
{"formula": "Ga2SbAs", "space_group": "P-4m2", "property": "quasiparticle band gap", "method": {"name": "G₀W₀ from r²SCAN, without phonons or spin–orbit coupling, but for the values that name the coupling", "program": "dft", "known_error": "In our tests on 16 semiconductors with heavy atoms, none an oxide, G₀W₀ from r²SCAN missed the measured band gap by 0.2 eV on average without spin–orbit coupling, and by 0.13 with it."}, "notes": ["For the gap with spin–orbit coupling, each band edge is moved as the coupling moves it in r²SCAN.", "The DFT code gives the quasiparticle levels, and our own scripts extrapolate them in plane waves and k-points and interpolate them onto a denser mesh of k-points.", "The remaining notes are on the crystal's structure and ground state.", "The ground state's two gaps alone don't show whether spin–orbit coupling has inverted the bands."], "structure": {"cell": {"a": 4.157, "c": 5.88}, "sites": [["Ga", "2g", 0, 0.5, 0.2672], ["Sb", "1a", 0, 0, 0], ["As", "1c", 0.5, 0.5, 0.5]], "relaxed_in": "r²SCAN+rVV10", "starting_structure": "an ordered model of a disordered alloy, made by putting other elements into a structure from the Materials Project or the Crystallography Open Database and relaxing it with the learned potential PET-OMat"}, "values": {"band_gap_eV": 0.69, "gap_type": "direct", "valence_top_at": "Γ", "conduction_bottom_at": "Γ", "least_direct_gap_eV": 0.69, "numerical_error_eV": 0.06, "quasiparticle_weight_at_valence_top": 0.75, "quasiparticle_weight_at_conduction_bottom": 0.76, "gap_between_the_same_states_in_r²SCAN_eV": 0.32, "gap_between_the_same_states_with_bare_exchange_eV": 4.9, "band_gap_with_spin_orbit_eV": 0.51, "least_direct_gap_with_spin_orbit_eV": 0.51}, "measured": ["Measured on GaAs0.5Sb0.5 (alloy, F-43m): band gap 0.81 eV."], "ground_state": {"method": "r²SCAN+rVV10", "program": "dft", "energy_above_hull_meV_per_atom": 35, "band_gap_eV": 0.3, "band_gap_with_spin_orbit_eV": 0.12, "magnetic_order": "none"}, "notes_on_the_results": {"notes": ["G₀W₀ starts from r²SCAN without rVV10, whose gap on this structure is 0.32 eV.", "On 256 k-points, with the screening and the empty bands cut off at 100 eV, G₀W₀'s gap is an unconverged 0.74 eV. Extrapolating the mesh, from 108 and 256 points, changes that by +0.02 eV. Extrapolating the basis, by runs with harder PAW files and cutoffs of up to 400 eV on a coarser mesh, and by a remainder that is fitted to higher cutoffs in small cells, changes it by −0.07 eV. The numerical error is about ±0.06 eV, mostly from the basis.", "With the coupling, r²SCAN's least direct gap is 0.14 eV. Its bands are taken not to be inverted, since the states on the gap's two sides don't exchange their weights on the elements."]}, "run_times": {"this_property": ["G₀W₀@r²SCAN quasiparticle energies with their ground state, 6 runs (4 atoms): from 6 s (4 k-points, 259 bands, 100 eV screening cutoff) to 85 s (4 k-points, 1,885 bands, 400 eV screening cutoff) on 4 vCPUs (Intel Xeon), summing to 3.6 min.", "G₀W₀@r²SCAN quasiparticle energies with their ground state (4 atoms, 256 k-points, 259 bands, 100 eV screening cutoff): 31 s on 16 vCPUs (AMD EPYC).", "r²SCAN+rVV10 single point with band energies, 2 runs (4 atoms, 216 k-points): 8 s (bands at 26 k-points) and 8 s (bands at 24 k-points) on 4 vCPUs (AMD EPYC).", "r²SCAN single point, 2 runs (4 atoms): 5 s (96 k-points) and 7 s (392 k-points) on 4 vCPUs (AMD EPYC).", "r²SCAN single point with band energies, 4 runs (4 atoms): from 7 s (216 k-points, bands at 13 k-points) to 9 s (216 k-points, bands at 138 k-points) on 4 vCPUs, summing to 30 s.", "r²SCAN+SOC single point with band energies (4 atoms, 150 k-points, with a search for the band edges over many further k-points): 5 s on 16 vCPUs (AMD EPYC).", "r²SCAN+SOC single point with band energies (4 atoms, 150 k-points, bands at 7 k-points): 12 s on 4 vCPUs (AMD EPYC).", "Together these used 29 vCPU-minutes."]}}